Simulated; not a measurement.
{"formula": "C6H14N2O2Si", "space_group": "P-1", "property": "relaxed structure and formation energy", "method": {"name": "r²SCAN+rVV10", "program": "dft", "known_error": "On molecular and organic crystals with hydrogen in our tests, none with a Hubbard U, it put 14 formation energies 0.1 eV per atom below their measured enthalpies, and made volumes 5% too small, on average. Its competing phases and elements may have used any of our builds. Put on one zero, their energies agreed within 0.13 meV per atom in nine of ten, but about one magnetic run in fifty ended in another state."}, "notes": ["The hull is built from a list of measured and predicted phases of these elements, in the same method. Most of those were relaxed by a learned potential and then loosely by DFT, which in a few left the potential's cell as it was.", "The formation energy leaves out zero-point energy, which matters with so much hydrogen.", "The cohesive energy is relative to free atoms, and not to free molecules.", "An organic compound can lie far above the hull and still keep, since its bonds change only over high barriers.", "The groups are judged by their atoms' distances, and leave out bonds to metals.", "A label such as N1 counts that element's sites, in the structure's order.", "The formation energy is relative to N₂ molecules, H₂ molecules, diamond Si, graphite and O₂ molecules.", "Our list of phases has no other structure of this formula, so none was compared.", "In a crystal of molecules, the gap in r²SCAN+rVV10 was typically 35 to 45% narrower than by G₀W₀ in our tests."], "values": {"formation_energy_eV_per_atom": -0.218, "energy_above_hull_meV_per_atom": 368, "cohesive_energy_eV_per_atom": 4.18, "band_gap_eV": 4.78, "gap_is_direct": false, "least_direct_gap_eV": 4.82, "density_g_per_cm3": 1.25, "volume_Å3_per_atom": 9.27, "magnetic_order": "none", "covalent_groups_of_non_metals_per_formula_unit": {"C6H14N2O2Si": 1}, "dimensions_of_bonding": 0, "is_polar": false, "nearest_neighbours_Å": {"H–C": 1.09, "N–C": 1.28, "N–O": 1.44, "H–Si": 1.47}, "neighbours": {"N1 and N2": "1 C at 1.28 Å and 1 O at 1.44 Å (C–N–O 112 to 113°)", "H1, H2, H3, H4, H5, H6, H7, H9, H10, H11, H12 and H13": "1 C at 1.09 to 1.10 Å", "H8 and H14": "1 Si at 1.47 to 1.48 Å", "Si": "2 H at 1.47 and 1.48 Å (114° apart) and 2 O at 1.66 and 1.67 Å (O–Si–O 107°) [SiH₂O₂ tetrahedron, angles 104 to 114°]", "C1 and C5": "1 N at 1.28 Å and 2 C at 1.49 Å", "C2, C3, C4 and C6": "3 H at 1.09 to 1.10 Å and 1 C at 1.49 Å", "O1 and O2": "1 N at 1.44 Å and 1 Si at 1.66 to 1.67 Å (N–O–Si 99 to 106°)"}, "lowest_mixture_of_other_formulas": [{"formula": "CH4", "space_group": "I-43m", "share_of_atoms": 0.4, "formation_energy_eV_per_atom": -0.258, "structure_is_from": "the Materials Project"}, {"formula": "NH3", "space_group": "P2_13", "share_of_atoms": 0.32, "formation_energy_eV_per_atom": -0.365, "structure_is_from": "the Materials Project"}, {"formula": "C", "share_of_atoms": 0.16}, {"formula": "SiO2", "space_group": "P3_221", "share_of_atoms": 0.12, "formation_energy_eV_per_atom": -3.055, "structure_is_from": "the Materials Project"}], "energy_above_that_mixture_meV_per_atom": 368}, "measured": ["The calculation began from the structure of COD 7028143 (Losehand and Mitzel, Journal of the Chemical Society Dalton Transactions, 1998, doi:10.1039/a802914h).", "Measured: volume 10.12 Å³/atom (194 K, diffraction)."], "structure": {"cell": {"a": 6.889, "b": 7.248, "c": 10.456, "alpha": 90.79, "beta": 83.31, "gamma": 63.66}, "sites": [["N", "2i", 0.0713, 0.2193, 0.3862], ["N", "2i", 0.3146, 0.3447, 0.0206], ["H", "2i", -0.0343, 0.7649, 0.0493], ["H", "2i", 0.0768, 0.3202, 0.6854], ["H", "2i", 0.1366, 0.0593, 0.6612], ["H", "2i", 0.1929, 0.7263, 0.1272], ["H", "2i", 0.1858, 0.5833, 0.7748], ["H", "2i", 0.1649, 0.8359, 0.9749], ["H", "2i", 0.2706, 0.7859, 0.3959], ["H", "2i", 0.2638, 0.0158, 0.1342], ["H", "2i", 0.2991, 0.5318, 0.3993], ["H", "2i", 0.3144, 0.1491, 0.5779], ["H", "2i", 0.3175, 0.6582, 0.5415], ["H", "2i", 0.403, 0.3329, 0.7851], ["H", "2i", 0.445, 0.5566, 0.8014], ["H", "2i", 0.4027, 0.9558, 0.8287], ["Si", "2i", 0.3564, 0.1353, 0.1972], ["C", "2i", 0.0059, 0.2392, 0.5074], ["C", "2i", 0.1406, 0.7228, 0.0333], ["C", "2i", 0.1447, 0.1894, 0.613], ["C", "2i", 0.2351, 0.6795, 0.4562], ["C", "2i", 0.262, 0.5133, 0.9654], ["C", "2i", 0.328, 0.4936, 0.8231], ["O", "2i", 0.2416, 0.3795, 0.1576], ["O", "2i", 0.3043, 0.1422, 0.3568]], "relaxed_in": "r²SCAN+rVV10", "before_relaxation": {"source": "a measured one from the Crystallography Open Database", "space_group": "P-1", "cell": {"a": 7.068, "b": 7.375, "c": 10.963, "alpha": 87.16, "beta": 79.61, "gamma": 64.19}, "sites": [["N", "2i", 0.0714, 0.226, 0.3906], ["N", "2i", 0.3161, 0.3459, 0.0209], ["H", "2i", 0.0022, 0.7625, 0.0289], ["H", "2i", 0.1105, 0.297, 0.6598], ["H", "2i", 0.1532, 0.0935, 0.6372], ["H", "2i", 0.1735, 0.7171, 0.0988], ["H", "2i", 0.1765, 0.576, 0.799], ["H", "2i", 0.1799, 0.8144, 0.9985], ["H", "2i", 0.24, 0.7708, 0.394], ["H", "2i", 0.2602, 0.0345, 0.1553], ["H", "2i", 0.2746, 0.5492, 0.4071], ["H", "2i", 0.2814, 0.214, 0.572], ["H", "2i", 0.3074, 0.6401, 0.5163], ["H", "2i", 0.3744, 0.3681, 0.7949], ["H", "2i", 0.4008, 0.5705, 0.8021], ["H", "2i", 0.427, 0.9541, 0.8279], ["Si", "2i", 0.3539, 0.136, 0.2004], ["C", "2i", 0.0159, 0.242, 0.5075], ["C", "2i", 0.1388, 0.7155, 0.0312], ["C", "2i", 0.16, 0.1893, 0.5991], ["C", "2i", 0.219, 0.6772, 0.4455], ["C", "2i", 0.2559, 0.5136, 0.9674], ["C", "2i", 0.3099, 0.5011, 0.8287], ["O", "2i", 0.2566, 0.3716, 0.1544], ["O", "2i", 0.3006, 0.1477, 0.3535]]}}, "notes_on_the_results": {"notes": ["DFT reaches this structure both by itself and after a learned potential has taken the relaxation's first steps. No distortion of lower symmetry was looked for, except any that an order of spins or orbitals brings, so the crystal may be unstable against one.", "Its volume ends 8% smaller than in the measured structure from which it began. The calculation leaves out thermal and zero-point expansion.", "The strongest bonds, judged by their lengths, form separate H₁₄SiC₆O₂N₂ groups, and the shortest contact between those is H–H at 2.36 Å. Between atoms other than H it is C–C at 3.36 Å.", "The relaxed crystal is itself among the listed phases, and the Materials Project or the COD lists a sample in its space group.", "No moments survive from a start with parallel spins.", "The band gap is indirect, from the zone-boundary point k = (0.5, 0.5, 0.5) to the zone-boundary point k = (0, 0.5, 0). The least direct gap lies at the zone-boundary point k = (0, 0.5, 0). Here k is in the reciprocal axes of the conventional cell."]}, "run_times": {"relaxation_and_ground_state": ["The learned potential PET-MAD, first guess at the structure, which DFT may not use (50 atoms): 25 s on 4 vCPUs (Intel Xeon).", "r²SCAN+rVV10 single point, 2 runs (50 atoms, 24 k-points, spin-polarised): 11 to 13 s each on 16 vCPUs (AMD EPYC).", "r²SCAN+rVV10 relaxation, 5 runs (50 atoms): from 9 s (18 k-points, 2 steps) to 42 s (24 k-points, 18 steps) on 16 vCPUs (AMD EPYC), summing to 96 s.", "r²SCAN+rVV10 single point with band energies, 3 runs (50 atoms, 24 k-points): from 8 s (bands at 15 k-points) to 20 s (bands at 88 k-points) on 16 vCPUs (AMD EPYC), summing to 40 s.", "Together these used 44 vCPU-minutes."]}}